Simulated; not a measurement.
{"formula": "InP", "space_group": "F-43m", "property": "the electronic and static permittivities, Born charges and optical vibrations at Γ", "method": {"name": "the dielectric response, starting from the crystal as relaxed in r²SCAN+D4", "program": "our DFT code", "run_in": "r²SCAN+D4", "as_run": ["Our DFT code calculated the response to a field by perturbation theory in r²SCAN, and the vibrations at Γ from displacements in r²SCAN+D4, for the relaxed crystal."], "by_quantity": ["birefringence: r²SCAN, of the electrons alone, at long wavelengths; in size", "electronic permittivity: r²SCAN", "refractive index: r²SCAN, of the electrons alone, at long wavelengths"], "in_general": "Perturbation theory gives the electronic permittivity and, except in most magnets, the Born charges. Where it can't take the ground state's functional, another stands in. Harmonic vibrations give the ions' part. Against measurements, r²SCAN's electronic permittivity was typically 5% off (HSE06's 2%), at worst 31% high or 66% low, and the top frequency 3%. Across 120 crystals, r²SCAN's static permittivity was typically 4% off below 20, and 21% above. Our DFT code gives the electrons' response and force constants. A repeat uses VASP. Our own scripts take slopes where runs give only forces or Berry phases, impose symmetry and sum rules, find the modes, and apply Gonze and Lee's formulas.", "caveats": ["In our tests r²SCAN's ε∞ was 7% above measurement in GaAs, but 29% in Cu₂O, whose band edge has d states."]}, "notes": ["Our DFT code calculated the response to a field by perturbation theory in r²SCAN, and the vibrations at Γ from displacements in r²SCAN+D4, for the relaxed crystal."], "caution": "Some of these results are doubtful; see the notes after them.", "values": {"electronic_permittivity": "9.63 (in r²SCAN)", "static_permittivity": 12.5, "refractive_index": "3.103 (in r²SCAN)", "birefringence": "0 (in r²SCAN)", "lowest_optical_vibration_at_Γ_in_cm⁻¹": 300, "highest_vibration_at_Γ_without_the_longitudinal_shift_in_cm⁻¹": 300, "highest_vibration_at_Γ_with_the_longitudinal_shift_in_cm⁻¹": 342}, "structure": {"cell": {"a": 5.888}, "sites": [["In", "4a", 0, 0, 0], ["P", "4c", 0.25, 0.25, 0.25]], "relaxed_in": "r²SCAN+D4", "starting_structure": "a measured one from the Crystallography Open Database"}, "notes_on_the_results": {"notes": ["Electronic permittivity ε∞, with the ions held: 9.63. Well below the gap and above the vibrations, the mean gives a refractive index of 3.103. In r²SCAN, whose gaps are usually too narrow, the least direct gap is only 1.08 eV, so the index and the figures that follow from it may be too large. In our tests r²SCAN's ε∞ was 7% above measurement in GaAs, but 29% in Cu₂O, whose band edge has d states.", "Born charges in e, as means over directions: In +2.56, P −2.56.", "Static permittivity, with the ions free and the cell held: 12.5. The ions' part comes from the vibration at 300 cm⁻¹, whose kinetic energy is 79% P and 21% In.", "Optical vibrations at Γ, without the longitudinal shift, in cm⁻¹: 300* (×3). Those marked * are infrared-active. With the field that a long polar wave brings, the highest frequency in any direction is 342 cm⁻¹."], "on_the_method": {"caveats": ["In r²SCAN, whose gaps are usually too narrow, the least direct gap is only 1.08 eV, so the index and the figures that follow from it may be too large."]}}, "run_times": {"this_calculation": ["Our DFT code, r²SCAN+D4 finite-difference Γ-point phonons with their ground state (2 atoms, 432 k-points): 6 s on 4 vCPUs (Intel Xeon).", "Our DFT code, r²SCAN DFPT permittivity and Born charges with their ground state (2 atoms, 432 k-points, 1,536-point non-uniform k-mesh for the field's response in a reduced basis): 70 s on 4 vCPUs (Intel Xeon).", "Together these used 5.1 vCPU-minutes."]}}